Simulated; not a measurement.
{"formula": "K2Tb2ZrSe6", "space_group": "C2/m", "property": "band gap", "method": {"name": "HSE06, without phonons or spin–orbit coupling", "program": "our DFT code", "known_error": "In our tests on six semiconductors with 4f electrons in the core, HSE06's gap was narrower than the measured one, mostly an edge of absorption, by 0.35 eV on average and by up to 0.6."}, "notes": ["Real 4f levels can lie within the gap, and absorb light below it.", "Coordinates of k are in the reciprocal axes of the conventional cell.", "The remaining notes are on the crystal's structure and ground state.", "Tb is calculated as trivalent, with its 4f electrons held in the core, so their moment and levels are left out. Its PAW file is pslibrary's, regenerated with an added f projector that was set by agreement with VASP."], "structure": {"cell": {"a": 7.043, "b": 12.113, "c": 8.049, "beta": 107.42}, "sites": [["K", "4g", 0, 0.1707, 0], ["Tb", "4h", 0, 0.3332, 0.5], ["Zr", "2c", 0, 0, 0.5], ["Se", "4i", 0.2478, 0, 0.2978], ["Se", "8j", 0.2296, 0.1583, 0.7036]], "relaxed_in": "r²SCAN+rVV10", "starting_structure": "a calculated one from the Alexandria database"}, "values": {"band_gap_eV": 2.15, "gap_type": "indirect", "valence_top_at": "Γ", "conduction_bottom_at": "zone-boundary point k = (0, 1, 0)", "least_direct_gap_eV": 2.67, "least_direct_gap_at": "zone-boundary point k = (0, 1, 0)"}, "ground_state": {"method": "r²SCAN+rVV10", "program": "our DFT code", "energy_above_hull_meV_per_atom": 14, "band_gap_eV": 1.69, "magnetic_order_without_4f_moments": "none"}, "run_times": {"this_property": ["Our DFT code, HSE06 single point with band energies (11 atoms, 30 k-points, bands at 4 k-points): 3.8 min on 16 vCPUs (Intel Xeon)."]}}